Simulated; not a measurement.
{"formula": "P2O5", "space_group": "Fdd2", "property": "orbital make-up of the electronic states", "method": {"name": "r²SCAN, with Löwdin's projections of the states", "program": "our DFT code", "known_error": "In our tests on 61 crystals, our DFT code and VASP agreed within 0.05 eV on a centre and 1 point on a share nine times in ten, but another choice of orbitals often changes a share by 10 to 60% of itself, and typically moves a centre by 0.1 eV, or by 0.3 for an early metal's d and 0.7 for a metal's p."}, "notes": ["Our DFT code projects the states on free atoms' orbitals, made orthogonal by Löwdin's method, and our own script averages over energy, so counts and shares are approximate.", "A shell's centre is the mean energy of the middle 80% of its filled states, over all its element's atoms, and its marks are the means around their 10% and 90% points. Its count includes its share of the bonds, so a formally empty shell has one too.", "Energies are from the valence-band top, and states are counted down to −12 eV. A shell may have gaps between its marks, so its centre is a mean and needn't be a level. Weight in a distant band can pull a mark far out, and the centre too.", "The shares of the highest filled and the lowest empty state are means over any states that are degenerate with them. Those within 0.3 eV can differ, since a flatter band nearby can outweigh that state.", "The remaining notes are on the crystal's structure and ground state.", "A real form can lie above another if it is made at high pressure or temperature. DFT can also misrank two forms, as r²SCAN puts rutile above anatase, and hcp Co above bcc.", "The gap in r²SCAN is typically 20 to 30% too narrow, by our tests."], "caution": "Some of these results are doubtful; see the notes after them.", "values": {"filled_shells": {"P 3p": {"electrons_per_atom": 1.1, "centre_eV": -5.72, "lower_mark_eV": -10.0, "upper_mark_eV": -0.8}, "O 2p": {"electrons_per_atom": 4.9, "centre_eV": -2.86, "lower_mark_eV": -7.7, "upper_mark_eV": -0.2}}, "shares_within_0.3_eV_of_the_valence_band_top_percent": {"O 2p": 94, "P 3p": 4, "the rest": 2}, "shares_within_0.3_eV_of_the_conduction_band_bottom_percent": {"O 2p": 11, "P 3p": 5, "the rest": 84}, "shares_of_the_highest_filled_state_percent": {"O 2p": 96, "P 3p": 2, "the rest": 2}, "shares_of_the_lowest_empty_state_percent": {"O 2p": 10, "P 3p": 3, "the rest": 87}}, "structure": {"cell": {"a": 8.137, "b": 16.367, "c": 5.32}, "sites": [["P", "16b", 0.0802, 0.0753, 0], ["O", "8a", 0, 0, 0.1431], ["O", "16b", 0.0709, 0.3637, 0.4746], ["O", "16b", 0.0842, 0.3062, 0.0188]], "relaxed_in": "r²SCAN", "starting_structure": "a measured one from the Crystallography Open Database"}, "ground_state": {"method": "r²SCAN", "program": "our DFT code", "energy_above_hull_meV_per_atom": 7, "magnetic_order": "none"}, "notes_on_the_results": {"notes": ["What a shell has below the lowest energy that is counted, as in the 2s bands of N, O and F, is left out, so its count can be short. That limit may run through a band here, so the marks and centres of P 3p may depend on it.", "The rest of the states lies in shells that aren't named, such as most elements' outer s, or in no orbital, as between the atoms. At the conduction-band bottom it is so large that the named shells are a poor description.", "The remaining notes are on the crystal's structure and ground state.", "The crystal lies 7 meV per atom above another structure of this formula, a measured one (COD 2003536) in space group Pnma, whose strongest bonds, judged by their lengths, form layers."]}, "run_times": {"this_property": ["Our DFT code, r²SCAN single point with density of states (14 atoms, 6×6×6 k-mesh, 13×13×13 k-mesh for the density of states): 30 s on 16 vCPUs (AMD EPYC)."]}}